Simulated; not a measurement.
{"film": "amorphous In–Sn oxide (In:Sn = 1:1)", "defect": "one added H", "series": "Added H atoms in amorphous In–Sn oxide (In:Sn = 1:1), from site to site", "method": "Plane-wave PAW DFT in our DFT code, at the one k-point (¼, ¼, ¼) and at the film's own fixed lattice. r²SCAN found the structures, with the middle of a smooth cutoff at 330 eV in the searches and then at 540 eV. HSE06, DD-PBE0 and HISS are single points at those structures, at 510 eV. DD-PBE0 has 1/ε∞ = 0.252 of exact exchange, by the film's calculated ε∞, and HISS is a double range-separated hybrid. An even number of electrons was relaxed without spin, and then tested for a lower magnetic state in r²SCAN, but in the hybrids only at saddles with a narrow gap. \"HSE06, relaxed\" is no single point, but has each structure converged again in HSE06. At each charge DFT relaxed starting structures about the site, and for a full shell that stayed there a learned potential proposed more. The lowest form at the site was taken, which needn't be the lowest in the cell. Where hops were searched, it then settled, step by step, into any lower minimum that it reaches with its electrons kept, either over less than 0.2 eV or, if that minimum is no hop away, by a way no higher than its lowest hop. Values are for the settled form unless they say otherwise. H was searched throughout one sphere, of radius 3.5 Å about an O, so its forms lie at different places. At +1 it's a hydroxyl. At −1 it was searched as H⁻ on metal, and separately as a hydroxyl beside two electrons that metals trap within 4.2 Å of the H, and a level takes the lower of those in each method unless it says otherwise. That second search mostly began by drawing two metals together as the O between them made way, or by making room for a lone pair on any Sn, Sb or Ge. It had no learned potential, hops or settling, so how fast its form arises is unknown, and charge 0 wasn't started from it. A hop moves an O or H by over 1.5 Å to another site, or changes what an H is bonded to. It keeps any trapped electrons at every minimum and saddle on its way, and in r²SCAN has a barrier back of at least 0.15 eV. Its barrier is r²SCAN's highest saddle over the start, with no zero-point energy or correction for images. Where it has several, those within 0.1 eV of that one were tested too, and some lower ones, as where its prefactor is large. Its rate adds the waiting time over any of them that lengthens the wait by a quarter or more in some method. An untested one may still be the slowest. A rate is along that one way, and counts no time in any minimum but the start. A hop's end may fall further. A single hop may be undone, so these aren't the activation energies of diffusion. Climbing-image nudged elastic bands (NEBs) ran towards the likeliest neighbouring minima. A saddle was sought at each hump, and any that converged was relaxed down both sides, until saddles, or NEBs with no hump, joined the two ends, or a few rounds had run. The lowest hops found are given, with each sort of end in turn. Rates are from harmonic transition-state theory with quantum modes and no thermal expansion, times Skodje and Truhlar's tunnelling factor for a parabolic barrier. A prefactor is one saddle's rate divided by exp(−barrier/kT), so it includes the zero-point energy, which the barrier leaves out. Every method's rate has r²SCAN's prefactor, in which any other mode within 15 cm⁻¹ of zero counts as 15. The modes are the whole cell's, at the lower cutoff. Structures and charges are r²SCAN's. A metal counts as bonded to O and to H within 2.65 and 2.45 Å for In and 2.6 and 2.35 Å for Sn. A bond to O is broken or made if it passes that by 0.15 Å on both sides. Coordinates are in Å from the O, the vacant site, the H or the middle of two H.", "film's_making": "The film is modelled by 6 cubic and periodic cells of 154 atoms, with no surface and no hydrogen of their own. They're fully oxidised (In at +3, Sn at +4), so no cation dopes them, and they have no carriers. A learned potential cooled each from a melt, at 30 K/ps from 1,900 to 700 K, at no pressure. Its cations began mixed at random, and cells so small can't show whether they would separate. 1 more of this film's cells was dropped for beginning to crystallise. r²SCAN relaxed the cells to zero pressure, though a cube keeps a shear stress, mostly of 1 to 2 GPa, and aged them: it put a vacancy (neutral, and +2) or a proton at each O, or a hydride beside each metal atom, relaxed, undid that and relaxed again, and kept forms that were over 0.04 eV lower with no O–O or metal–metal bond. A wider search can still find lower ones. A sputtered or ALD film isn't made so, and its structure may differ.", "known_errors": "A random sample of defects was repeated, across some tens of amorphous oxides of In or Sn with various other cations. At the same structures, 55 r²SCAN barriers differed in VASP by 0.04 eV (root mean square; 5% of their mean). Against the RPA at the same structures, 227 barriers differed by 14% of their mean in r²SCAN, 8% in HSE06, 7% in DD-PBE0 and 18% in HISS (root mean squares). On average r²SCAN's were 7% lower, and HISS's 7% higher. The following tests are of the same methods in amorphous In–Ga–Zn oxides, and not in this film. At 34 sites r²SCAN's search was repeated with twice the effort and another seed. Of their 50 lowest barriers, 37 stayed within 0.05 eV. The rest moved by a median of 24%, and three several-fold, mostly as the defect began in another form. At the full cutoff and with opposite finite differences, 12 hops' r²SCAN prefactors moved by 0.08 of a decade (root mean square; 20%), but the harmonic approximation itself wasn't tested. Converged again in cells eight times as large, in r²SCAN at the lower cutoff, 61 barriers moved by 0.10 eV (root mean square; 12% of their mean), and most where the defect rearranges the film widely. Nine more had saddles whose filled level lay over r²SCAN's conduction edge or within 0.3 eV of it, and at least four of those ionised. Even with their electrons kept at the defect, the nine fell by 25% on average (17% in HSE06 at those structures), and two by over 75%. ", "lab_check": "Nothing that this method gives for defects in this film has been checked against measurements. Against six measured amorphous oxides with Sn or Mg, HSE06's gaps were on average 31% too narrow, and HISS's and DD-PBE0's 12 and 15% off (root mean squares). What follows is of the same method in oxides of In, Ga and Zn alone. We found no measurement of single hops in a film, or of H⁻'s, so only H⁺'s long-range diffusion was tested. For H⁺ in crystalline In₂O₃, HSE06's diffusivity at 450 °C was 6 times the measured one, within our bar of 30 times, but its activation energy was 44% (0.21 eV) too high, which misses our bar of 25%. In amorphous InGaZnO₄, HSE06's diffusivity (a geometric mean of eight cells) was off from four measured ones by a factor of 12 (from the logarithms' root mean square), within the bar of 30, being about 12 times too low at 100 °C and 19 times too high at 400. Its activation energy was 54% (0.44 eV) over the slope through those four, which misses the bar of 25%, and the other methods' were 46 to 68% over. The search was widened after the first comparison, in which HSE06 had a factor of 14 and 61%. The four are from one study, by way of a later paper's figure, of films rich in H whose ratio we took to be 1:1:1, and don't lie on one line: deuterium's slope up to 200 °C is 0.89 eV, and H's from 300 °C is 1.29. In crystalline ZnO, where we set no bar as measured slopes disagree, HSE06's diffusivity at 300 °C was about 85 times two measured ones, which traps may lower. Models of films' anneals and transistors' drift that were built on like calculations have missed their tests against measurements.", "cell": {"atoms": "In28 Sn28 O98", "side_Å": 12.62, "film's_density_g/cm³": 6.7}, "site": "cell 2, site 89, an O that was chosen at random, apart from its cell's others", "charges": [{"charge": "+1", "start": {"hydrogen_is": "a hydroxyl", "hydrogen": [{"nearest_O_Å": 0.986, "next_O_Å": 1.69, "between_those_O_Å": 2.53, "nearest_O's_metals": "In at 2.17 Å (5 O), In at 2.17 Å (5 O), In at 2.54 Å (6 O)", "Bader_charge_e": 0.6}]}, "search": "14 relaxations at neighbouring places, 28 NEBs and 36 saddles", "hops": [{"hop": "the proton moves to another O", "saddles_on_the_way": 1, "H_moves_Å": [1.48], "film's_change": {"furthest_move": "In by 0.33 Å"}, "saddle": {"its_unstable_mode_moves_most": "H", "hydrogen": [{"nearest_O_Å": 1.153, "next_O_Å": 1.34, "between_those_O_Å": 2.49, "nearest_O's_metals": "Sn at 2.13 Å (6 O), Sn at 2.21 Å (6 O), In at 2.59 Å (6 O), In at 2.64 Å (7 O)", "Bader_charge_e": 0.61}], "atoms_within_3.5_Å_of_the_moving_H_xyz": "H 0.00 0.00 0.00; O 0.64 -0.83 -0.49; O -0.84 0.83 0.63; In -1.86 -1.48 -0.78; In 0.25 2.58 0.19; O -2.00 0.43 -1.70; O 2.18 1.54 0.04; O -1.03 -2.31 1.00; Sn 1.01 -2.26 1.15; O 0.91 -0.70 2.50; In -1.09 0.05 2.56; Sn 2.68 -0.31 -0.72; O 2.15 0.46 -2.48; O -0.54 2.83 -1.80; In 0.91 -1.32 -3.07; O -1.12 -1.87 -2.72", "imaginary_wavenumber_cm⁻¹": 649}, "end": {"hydrogen_is": "a hydroxyl", "hydrogen": [{"nearest_O_Å": 0.984, "next_O_Å": 2.05, "between_those_O_Å": 2.99, "nearest_O's_metals": "Sn at 2.19 Å (6 O), Sn at 2.28 Å (6 O), In at 2.47 Å (7 O)", "Bader_charge_e": 0.6}]}, "end_over_the_start_eV": {"r²SCAN": 0.3, "HSE06": 0.31, "DD-PBE0": 0.31, "HISS": 0.31, "HSE06, relaxed": 0.33}, "barrier_eV": {"r²SCAN": 0.46, "HSE06": 0.47, "DD-PBE0": 0.47, "HISS": 0.5, "HSE06, relaxed": 0.47}, "barrier's_range_across_methods": {"eV": 0.04, "percent_of_their_mean": 9}, "zero-point_change_eV": -0.11, "rates": {"100 °C": {"prefactor_THz": 80.0, "log10_of_the_rate_per_second": {"r²SCAN": 7.7, "HSE06": 7.6, "DD-PBE0": 7.5, "HISS": 7.1, "HSE06, relaxed": 7.5}, "range_in_decades": 0.6, "H's_rate_over_D's": 3.4}, "250 °C": {"prefactor_THz": 30.0, "log10_of_the_rate_per_second": {"r²SCAN": 9.0, "HSE06": 9.0, "DD-PBE0": 8.9, "HISS": 8.6, "HSE06, relaxed": 8.9}, "range_in_decades": 0.4, "H's_rate_over_D's": 2.5}, "400 °C": {"prefactor_THz": 17.0, "log10_of_the_rate_per_second": {"r²SCAN": 9.8, "HSE06": 9.7, "DD-PBE0": 9.7, "HISS": 9.5, "HSE06, relaxed": 9.7}, "range_in_decades": 0.3, "H's_rate_over_D's": 2.0}}}, {"hop": "the proton moves to another O", "saddles_on_the_way": 2, "at_the_highest": "H turns on its O", "H_moves_Å": [4.31], "film's_change": {"furthest_move": "O by 0.38 Å", "bonds_broken": "1 In–O", "bonds_made": "1 In–O"}, "saddle": {"its_unstable_mode_moves_most": "H", "hydrogen": [{"nearest_O_Å": 0.957, "next_O_Å": 2.19, "between_those_O_Å": 2.69, "nearest_O's_metals": "In at 2.11 Å (5 O), In at 2.13 Å (5 O)", "Bader_charge_e": 0.52}], "atoms_within_3.5_Å_of_the_moving_H_xyz": "H 0.00 0.00 0.00; O 0.86 -0.24 0.35; O -0.26 -0.71 -2.05; In -1.98 -0.05 -1.21; In 2.02 1.37 -0.41; In 0.59 -1.31 2.16; O -2.00 -2.05 -0.27; In -0.11 -2.70 -1.27; O 0.68 2.91 0.33; O 1.10 1.61 -2.31; O -1.51 -0.86 2.55; O -2.16 1.98 -1.68; O -3.34 0.38 0.36; O 1.33 0.41 3.12", "imaginary_wavenumber_cm⁻¹": 553}, "end": {"hydrogen_is": "a hydroxyl", "hydrogen": [{"nearest_O_Å": 0.984, "next_O_Å": 1.94, "between_those_O_Å": 2.76, "nearest_O's_metals": "In at 2.10 Å (6 O), In at 2.11 Å (6 O)", "Bader_charge_e": 0.61}]}, "end_over_the_start_eV": {"r²SCAN": -0.42, "HSE06": -0.41, "DD-PBE0": -0.41, "HISS": -0.39, "HSE06, relaxed": -0.41}, "barrier_eV": {"r²SCAN": 0.63, "HSE06": 0.56, "DD-PBE0": 0.56, "HISS": 0.46, "HSE06, relaxed": 0.55}, "barrier's_range_across_methods": {"eV": 0.18, "percent_of_their_mean": 32}, "zero-point_change_eV": 0.0, "other_saddles_that_slow_it": [{"over_r²SCAN's_highest_eV": {"r²SCAN": -0.2, "HSE06": -0.03, "DD-PBE0": -0.03, "HISS": 0.25}, "imaginary_wavenumber_cm⁻¹": 1208, "zero-point_change_eV": -0.14, "prefactor_THz": {"100 °C": 400.0, "250 °C": 71.0, "400 °C": 32.0}}], "rates": {"100 °C": {"prefactor_THz": 12.0, "log10_of_the_rate_per_second": {"r²SCAN": 4.5, "HSE06": 5.6, "DD-PBE0": 5.6, "HISS": 5.0, "HSE06, relaxed": 5.6}, "range_in_decades": 1.1, "H's_rate_over_D's": 1.5}, "250 °C": {"prefactor_THz": 13.0, "log10_of_the_rate_per_second": {"r²SCAN": 7.0, "HSE06": 7.7, "DD-PBE0": 7.7, "HISS": 7.0, "HSE06, relaxed": 7.8}, "range_in_decades": 0.8, "H's_rate_over_D's": 1.4}, "400 °C": {"prefactor_THz": 14.0, "log10_of_the_rate_per_second": {"r²SCAN": 8.4, "HSE06": 8.9, "DD-PBE0": 8.9, "HISS": 8.2, "HSE06, relaxed": 8.9}, "range_in_decades": 0.7, "H's_rate_over_D's": 1.4}}, "notes": ["Its rates, and H's over D's (in r²SCAN), count the other saddle given too, while the barrier and the prefactor beside them are those of r²SCAN's highest alone. A height over it is from single points at both saddles, as the search left them, with spin tested only at a narrow gap. Relaxed HSE06 takes HSE06's."]}, {"hop": "the proton moves to another O", "saddles_on_the_way": 2, "at_the_highest": "H turns on its O", "H_moves_Å": [3.12], "film's_change": {"furthest_move": "O by 0.54 Å", "move_over_0.5_Å": "2 O and 1 Sn", "bonds_broken": "2 Sn–O", "bonds_made": "1 Sn–O"}, "saddle": {"its_unstable_mode_moves_most": "H", "hydrogen": [{"nearest_O_Å": 0.962, "next_O_Å": 2.0, "between_those_O_Å": 2.6, "nearest_O's_metals": "Sn at 2.02 Å (5 O), In at 2.14 Å (6 O)", "Bader_charge_e": 0.56}], "atoms_within_3.5_Å_of_the_moving_H_xyz": "H 0.00 0.00 0.00; O -0.66 0.67 -0.22; O -0.08 -1.76 -0.95; In -0.58 -2.13 1.03; Sn 0.20 1.78 -1.67; O -0.04 0.87 2.42; O 1.92 -1.41 0.98; In -1.96 0.99 1.44; In 2.00 -1.34 -1.29; O 1.25 0.37 -2.56; O 0.89 2.86 -0.12; O -2.20 -1.11 2.00; O -2.04 -0.18 -2.45; In 1.46 2.27 1.95; O 3.39 0.24 -0.70", "imaginary_wavenumber_cm⁻¹": 607}, "end": {"hydrogen_is": "a hydroxyl", "hydrogen": [{"nearest_O_Å": 1.007, "next_O_Å": 1.56, "between_those_O_Å": 2.53, "nearest_O's_metals": "Sn at 2.09 Å (5 O), In at 2.17 Å (6 O), In at 2.44 Å (6 O)", "Bader_charge_e": 0.62}]}, "end_over_the_start_eV": {"r²SCAN": 0.01, "HSE06": -0.02, "DD-PBE0": -0.02, "HISS": -0.07, "HSE06, relaxed": -0.02}, "barrier_eV": {"r²SCAN": 0.72, "HSE06": 0.65, "DD-PBE0": 0.65, "HISS": 0.56, "HSE06, relaxed": 0.67}, "barrier's_range_across_methods": {"eV": 0.16, "percent_of_their_mean": 25}, "zero-point_change_eV": 0.0, "rates": {"100 °C": {"prefactor_THz": 11.0, "log10_of_the_rate_per_second": {"r²SCAN": 3.3, "HSE06": 4.3, "DD-PBE0": 4.3, "HISS": 5.5, "HSE06, relaxed": 4.0}, "range_in_decades": 2.2, "H's_rate_over_D's": 1.4}, "250 °C": {"prefactor_THz": 12.0, "log10_of_the_rate_per_second": {"r²SCAN": 6.2, "HSE06": 6.9, "DD-PBE0": 6.9, "HISS": 7.7, "HSE06, relaxed": 6.6}, "range_in_decades": 1.5, "H's_rate_over_D's": 1.3}, "400 °C": {"prefactor_THz": 13.0, "log10_of_the_rate_per_second": {"r²SCAN": 7.7, "HSE06": 8.3, "DD-PBE0": 8.3, "HISS": 8.9, "HSE06, relaxed": 8.1}, "range_in_decades": 1.2, "H's_rate_over_D's": 1.3}}}]}, {"charge": "−1", "start": {"hydrogen_is": "H on metal", "hydrogen": [{"nearest_O_Å": 2.462, "its_metals": "In at 1.86 Å (6 O), In at 1.91 Å (5 O)", "Bader_charge_e": -0.42}]}, "search": "22 relaxations at neighbouring places, 12 NEBs and 17 saddles", "ionising": "It can give electrons to the conduction band, as it becomes a hydroxyl. In r²SCAN the lowest such way found has its top 1.04 eV over the start. That is only an upper bound, and has no rate, since the band lies well over its true edge at this k-point.", "hops": [{"hop": "H moves among the metals", "saddles_on_the_way": 1, "H_moves_Å": [2.44], "film's_change": {"furthest_move": "O by 1.79 Å", "move_over_0.5_Å": "3 O", "bonds_broken": "1 In–O and 1 Sn–O", "bonds_made": "3 In–O"}, "saddle": {"its_unstable_mode_moves_most": "O", "hydrogen": [{"nearest_O_Å": 2.482, "its_metals": "In at 1.70 Å (5 O)", "Bader_charge_e": -0.29}], "moving_O's_metals": "Sn at 1.98 Å (5 O), In at 2.09 Å (6 O), Sn at 2.37 Å (6 O)", "atoms_within_3.5_Å_of_the_moving_O_xyz": "O 0.00 0.00 0.00; Sn -0.74 0.22 -1.82; In -0.01 0.80 1.93; Sn -0.92 -2.16 0.29; O -0.65 -1.85 -1.72; O -1.05 -1.20 2.09; In 2.57 0.80 -0.39; O 1.10 -2.49 0.25; O -0.21 2.61 0.92; O 1.97 -0.58 -2.13; O -1.24 2.18 -1.59; O 1.64 2.34 -1.47; H 3.14 -0.71 0.16; O -2.78 0.15 -1.98; O 2.57 1.20 1.98; In 1.34 -2.58 -1.92", "imaginary_wavenumber_cm⁻¹": 93}, "end": {"hydrogen_is": "H on metal", "hydrogen": [{"nearest_O_Å": 2.358, "its_metals": "In at 1.72 Å (5 O)", "Bader_charge_e": -0.34}]}, "end_over_the_start_eV": {"r²SCAN": 0.58, "HSE06": 0.5, "DD-PBE0": 0.5, "HISS": 0.41, "HSE06, relaxed": 0.49}, "barrier_eV": {"r²SCAN": 0.75, "HSE06": 0.73, "DD-PBE0": 0.73, "HISS": 0.74, "HSE06, relaxed": 0.72}, "barrier's_range_across_methods": {"eV": 0.03, "percent_of_their_mean": 4}, "zero-point_change_eV": -0.03, "rates": {"100 °C": {"prefactor_THz": 21.0, "log10_of_the_rate_per_second": {"r²SCAN": 3.2, "HSE06": 3.4, "DD-PBE0": 3.4, "HISS": 3.4, "HSE06, relaxed": 3.6}, "range_in_decades": 0.4, "H's_rate_over_D's": 0.9}, "250 °C": {"prefactor_THz": 21.0, "log10_of_the_rate_per_second": {"r²SCAN": 6.1, "HSE06": 6.3, "DD-PBE0": 6.3, "HISS": 6.2, "HSE06, relaxed": 6.4}, "range_in_decades": 0.3, "H's_rate_over_D's": 1.0}, "400 °C": {"prefactor_THz": 21.0, "log10_of_the_rate_per_second": {"r²SCAN": 7.7, "HSE06": 7.8, "DD-PBE0": 7.9, "HISS": 7.8, "HSE06, relaxed": 8.0}, "range_in_decades": 0.2, "H's_rate_over_D's": 1.0}}}, {"hop": "from H on metal to a hydroxyl", "saddles_on_the_way": 1, "H_moves_Å": [1.9], "film's_change": {"furthest_move": "O by 0.50 Å", "bonds_broken": "2 In–O"}, "saddle": {"its_unstable_mode_moves_most": "H", "hydrogen": [{"nearest_O_Å": 1.48, "its_metals": "In at 1.80 Å (4 O), In at 2.26 Å (5 O)", "Bader_charge_e": -0.09}], "atoms_within_3.5_Å_of_the_moving_H_xyz": "H 0.00 0.00 0.00; O 0.58 0.65 1.19; In 0.58 0.10 -1.70; In -2.17 -0.08 0.66; O 1.00 -2.28 1.23; Sn 2.50 1.06 0.71; Sn 0.81 -0.76 2.62; O -2.20 1.81 -0.29; O -1.25 -0.69 2.50; O 1.96 1.88 -1.03; O 2.91 -0.73 -0.57; O -0.47 1.64 -2.77; O -3.00 -0.82 -1.14; O -1.05 -3.08 -0.91; O 0.07 -1.40 -3.16", "imaginary_wavenumber_cm⁻¹": 1047}, "end": {"hydrogen_is": "a hydroxyl", "hydrogen": [{"nearest_O_Å": 0.984, "next_O_Å": 2.64, "between_those_O_Å": 2.64, "nearest_O's_metals": "Sn at 2.09 Å (6 O), Sn at 2.10 Å (6 O)", "Bader_charge_e": 0.46}], "trapped_electrons": {"of_the_highest_filled_level": "In with 4 O has 23% (and gains 0.78 e)"}}, "end_over_the_start_eV": {"r²SCAN": 0.19, "HSE06": 0.06, "DD-PBE0": 0.09, "HISS": 0.19, "HSE06, relaxed": 0.02}, "barrier_eV": {"r²SCAN": 0.84, "HSE06": 0.77, "DD-PBE0": 0.79, "HISS": 0.84, "HSE06, relaxed": 0.76}, "barrier's_range_across_methods": {"eV": 0.08, "percent_of_their_mean": 10}, "zero-point_change_eV": -0.04, "rates": {"100 °C": {"prefactor_THz": 72.0, "log10_of_the_rate_per_second": {"HSE06": 3.4, "DD-PBE0": 3.2, "HISS": 2.5, "HSE06, relaxed": 3.6}, "range_in_decades": 1.1, "H's_rate_over_D's": 2.7}, "250 °C": {"prefactor_THz": 39.0, "log10_of_the_rate_per_second": {"HSE06": 6.2, "DD-PBE0": 6.0, "HISS": 5.5, "HSE06, relaxed": 6.3}, "range_in_decades": 0.8, "H's_rate_over_D's": 1.9}, "400 °C": {"prefactor_THz": 31.0, "log10_of_the_rate_per_second": {"HSE06": 7.7, "DD-PBE0": 7.6, "HISS": 7.2, "HSE06, relaxed": 7.8}, "range_in_decades": 0.6, "H's_rate_over_D's": 1.7}}, "notes": ["At the saddle, in r²SCAN, the highest filled level lies over the conduction edge or within 0.3 eV of it, so in a larger cell the band may take its electrons.", "At the end, in r²SCAN, HSE06 and HISS, the highest filled level lies over the conduction edge or within 0.3 eV of it, so in a larger cell the band may take its electrons."]}]}], "note_on_the_runs": "A run of rough relaxations has up to four, with the time of all and the steps of the longest.", "run_times": ["rough r²SCAN relaxations of a search, in our DFT code, 10 runs (155 atoms): 156 to 1,662 s each on 4 vCPUs (AMD EPYC, Intel Xeon).", "rough r²SCAN bands, with their saddles and descents, in our DFT code, 40 runs (155 atoms): 391 to 6,519 s each on 4 vCPUs (AMD EPYC, Intel Xeon).", "r²SCAN saddle search and single point, in our DFT code, 6 runs (155 atoms): 170 to 757 s each on 8 vCPUs (AMD EPYC, Intel Xeon).", "single points in HSE06, DD-PBE0, HISS, with the search for lower states, in our DFT code, 10 runs (155 atoms): 36 to 89 s each on one H100.", "HSE06 saddle search and single point, in our DFT code, 5 runs (155 atoms): 28 to 45 s each on one H100.", "r²SCAN relaxation and single point, in our DFT code, 5 runs (155 atoms): 144 to 227 s each on 8 vCPUs (AMD EPYC).", "HSE06 relaxation and single point, in our DFT code, 5 runs (155 atoms): 23 to 32 s each on one H100.", "the whole cell's rough r²SCAN force constants, by finite differences, in our DFT code, 8 runs (155 atoms): 144 to 214 s each on one H100.", "single points in r²SCAN, HSE06, DD-PBE0, HISS, with the search for lower states, in our DFT code, 2 runs (155 atoms): 41 to 42 s each on one H100."]}